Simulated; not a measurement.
{"material": "amorphous Sn₀.₆Sc₀.₄O₁.₈ on SiGe₃", "family": "amorphous insulators on silicon, germanium and other cubic channels", "design": {"channel": "SiGe3", "host": "Sn", "guest": "Sc", "share": 0.4, "nitrogen": 0}, "what": "one periodic stack of amorphous Sn₀.₆Sc₀.₄O₁.₈ and SiGe₃(001), with two interfaces", "formula": "Sc18Sn27Ge64O97Si24", "method": "A stack is periodic, with two abrupt interfaces on SiGe₃(001), and has no native oxide, interlayer, hydrogen or fixed charge. The insulator has just enough extra anions to take the electrons of the faces' cut bonds. The channel is an unstrained, ordered cell of eight atoms, and not a random alloy. The insulator was melted and quenched between the faces by the learned potential PET-MAD, with every mass set to 25 u, under restraints that keep the channel whole, its back bonds free of anions, the anions apart and the film unpolarised. Then r²SCAN relaxed it for up to about eight steps at one k-point, with the channel's inner planes held, and lined up the two sides by the potentials at their atoms. The insulator's edges are medians over 6 cells of the glass alone, which PET-MAD quenched and r²SCAN relaxed. They are from PBE0 with 1/ε∞ of exact exchange, in one snapshot of PET-MAD's zero-point and 300 K vibrations. The channel's edges are HSE06's at r²SCAN's lattice, with the valence edge raised as spin–orbit coupling raises r²SCAN's. The code is our DFT code, but for the channel's lattice and spin–orbit shift and the glass's ε∞, which are VASP's.", "check_against_measurements": {"summary": "This method failed its check, against internal photoemission from one group on 12 channels and photoemission from seven groups on silicon. Between channels, a change in the insulator's conduction edge over the channel's valence edge was 0.68 eV off (root mean square), where 0.5 was allowed and predicting no change gives 0.70. A change of insulator was 0.69 eV off for electrons, against 0.64, and 0.87 for holes, against 0.92. Without silica, both were about twice as far off as predicting no change. Against internal photoemission, the conduction edges of insulators other than silica lay 0.5 eV too low on silicon, on average, and 0.5 eV too high on germanium. Barriers for holes were 0.7 eV too high on average, and Al₂O₃'s and HfO₂'s on silicon 0.9 to 2.3 eV too high. Nine of the alloy channels weren't compared, SiGe among them. The channel's gap, which the barrier for electrons subtracts, is unchecked, as are the density, the permittivity and the bonds.", "properties": {}}, "caveats": ["The potential feels no long-range field, and it sets where the ions near the interface end up, and so the interface's dipole. Melting eight pairs again in r²SCAN moved their mean barriers by up to 0.7 eV, and the standard errors leave that out.", "A stack has a gap if r²SCAN gives it over 0.3 eV at its one k-point. The others are averaged in, and the mean is unsound if they are the majority.", "By our own rule, a cell is partly crystallised if its cations' strongest Bragg peak is over half a perfect crystal's. Glassy ones have 0.15 to 0.4 of it, and some lie between.", "The hybrid's gaps of these glasses can miss those of real films by about 2 eV either way. Silica's is 9.9 eV against a measured 8.9 (Afanas'ev and Stesmans, 2000)."], "this_stack": {"electron_barrier_ev": 0.058, "hole_barrier_ev": 3.097, "r2scan_gap_at_one_k_point_ev": 0.427}, "mean_of_all_stacks": {"electron_barrier_ev": null, "hole_barrier_ev": null, "percent_with_a_gap": 10.0}, "partly_crystallised": false, "strongest_bragg_peak_of_the_cations": 0.199, "mean_atom_of_the_channel_faces": {"bonds_to_insulator_anions": 2.125, "bonds_to_insulator_cations": 0.0, "bonds_along_the_face": 0.0, "share_with_under_four_bonds": 0.0}, "largest_force_left_ev_angstrom": 0.716, "quench_ps": 14.1, "structure_from_learned_potential": {"lattice_angstrom": [[11.229, 0.0, 0.0], [0.0, 11.229, 0.0], [0.0, 0.0, 31.214]], "sites_fractional": [["Ge", 0.014, 0.0178, 0.4472], ["Ge", 0.2246, 0.2342, 0.4543], ["Ge", 0.011, 0.4947, 0.4475], ["Ge", 0.2091, 0.7345, 0.456], ["Ge", 0.5325, 0.0068, 0.461], ["Ge", 0.7175, 0.2465, 0.4465], ["Ge", 0.5097, 0.5104, 0.4372], ["Ge", 0.7274, 0.7312, 0.446], ["Ge", 0.3751, 0.113, 0.4137], ["Ge", 0.3601, 0.6364, 0.4058], ["Ge", 0.8691, 0.1305, 0.4058], ["Ge", 0.8703, 0.6122, 0.4047], ["Si", 0.1316, 0.371, 0.4025], ["Si", 0.1253, 0.8769, 0.4047], ["Si", 0.6218, 0.3739, 0.3956], ["Si", 0.6241, 0.8807, 0.405], ["Si", 0.2521, 0.9983, 0.3626], ["Si", 0.2502, 0.5004, 0.3603], ["Si", 0.75, 0.0005, 0.3611], ["Si", 0.7488, 0.4974, 0.3575], ["Ge", 0.9992, 0.2511, 0.3603], ["Ge", 0.9977, 0.7493, 0.3619], ["Ge", 0.4895, 0.2411, 0.3609], ["Ge", 0.4973, 0.7545, 0.3613], ["Ge", 0.1264, 0.1236, 0.3148], ["Ge", 0.3736, 0.3764, 0.3148], ["Ge", 0.1264, 0.6236, 0.3148], ["Ge", 0.3736, 0.8764, 0.3148], ["Ge", 0.6264, 0.1236, 0.3148], ["Ge", 0.8736, 0.3764, 0.3148], ["Ge", 0.6264, 0.6236, 0.3148], ["Ge", 0.8736, 0.8764, 0.3148], ["Ge", 0.0014, 0.9986, 0.2688], ["Ge", 0.2486, 0.2514, 0.2688], ["Ge", 0.0014, 0.4986, 0.2688], ["Ge", 0.2486, 0.7514, 0.2688], ["Ge", 0.5014, 0.9986, 0.2688], ["Ge", 0.7486, 0.2514, 0.2688], ["Ge", 0.5014, 0.4986, 0.2688], ["Ge", 0.7486, 0.7514, 0.2688], ["Ge", 0.3736, 0.1236, 0.2238], ["Ge", 0.3736, 0.6236, 0.2238], ["Ge", 0.8736, 0.1236, 0.2238], ["Ge", 0.8736, 0.6236, 0.2238], ["Si", 0.1264, 0.3764, 0.2238], ["Si", 0.1264, 0.8764, 0.2238], ["Si", 0.6264, 0.3764, 0.2238], ["Si", 0.6264, 0.8764, 0.2238], ["Si", 0.2486, 0.9986, 0.1799], ["Si", 0.2486, 0.4986, 0.1799], ["Si", 0.7486, 0.9986, 0.1799], ["Si", 0.7486, 0.4986, 0.1799], ["Ge", 0.0014, 0.2514, 0.1799], ["Ge", 0.0014, 0.7514, 0.1799], ["Ge", 0.5014, 0.2514, 0.1799], ["Ge", 0.5014, 0.7514, 0.1799], ["Ge", 0.1264, 0.1236, 0.1349], ["Ge", 0.3736, 0.3764, 0.1349], ["Ge", 0.1264, 0.6236, 0.1349], ["Ge", 0.3736, 0.8764, 0.1349], ["Ge", 0.6264, 0.1236, 0.1349], ["Ge", 0.8736, 0.3764, 0.1349], ["Ge", 0.6264, 0.6236, 0.1349], ["Ge", 0.8736, 0.8764, 0.1349], ["Ge", 0.0106, 0.9895, 0.0885], ["Ge", 0.2443, 0.2546, 0.0867], ["Ge", 0.0036, 0.4952, 0.0845], ["Ge", 0.2556, 0.748, 0.0858], ["Ge", 0.5046, 0.9945, 0.0869], ["Ge", 0.7553, 0.2494, 0.0865], ["Ge", 0.5037, 0.4968, 0.0881], ["Ge", 0.755, 0.7507, 0.084], ["Ge", 0.3698, 0.1185, 0.0453], ["Ge", 0.3714, 0.6076, 0.0395], ["Ge", 0.8978, 0.1226, 0.0445], ["Ge", 0.8828, 0.6198, 0.0358], ["Si", 0.1296, 0.3778, 0.0353], ["Si", 0.1377, 0.8768, 0.0399], ["Si", 0.6318, 0.38, 0.0424], ["Si", 0.6226, 0.8705, 0.0375], ["Si", 0.2457, 0.0135, 0.9958], ["Si", 0.2517, 0.4951, 0.9883], ["Si", 0.7809, 0.0543, 0.9889], ["Si", 0.7439, 0.5031, 0.993], ["Ge", 0.0332, 0.222, 0.9897], ["Ge", 0.0402, 0.7331, 0.9917], ["Ge", 0.4745, 0.2711, 0.0058], ["Ge", 0.5258, 0.7101, 0.9979], ["O", 0.3136, 0.2622, 0.6975], ["Sc", 0.8711, 0.8831, 0.5391], ["O", 0.0932, 0.2121, 0.6756], ["O", 0.3063, 0.9553, 0.9529], ["Sc", 0.3239, 0.8405, 0.6377], ["O", 0.1507, 0.6184, 0.9764], ["Sc", 0.7119, 0.9178, 0.9142], ["O", 0.5025, 0.8083, 0.7704], ["O", 0.693, 0.0936, 0.8983], ["Sn", 0.8289, 0.3809, 0.5387], ["O", 0.9747, 0.2328, 0.9375], ["Sn", 0.0703, 0.2518, 0.8045], ["O", 0.6248, 0.1334, 0.4677], ["O", 0.4726, 0.5797, 0.5433], ["O", 0.77, 0.5519, 0.5482], ["O", 0.6127, 0.618, 0.4649], ["Sc", 0.7035, 0.4247, 0.648], ["O", 0.2902, 0.9563, 0.8689], ["O", 0.6585, 0.6188, 0.9756], ["Sn", 0.3531, 0.5921, 0.8308], ["O", 0.85, 0.9943, 0.948], ["Sn", 0.1342, 0.6106, 0.9065], ["O", 0.3611, 0.3782, 0.9856], ["O", 0.4697, 0.7622, 0.6778], ["O", 0.2372, 0.7348, 0.697], ["Sc", 0.3496, 0.2654, 0.825], ["Sc", 0.0983, 0.3656, 0.5507], ["Sn", 0.4995, 0.9856, 0.7606], ["O", 0.7241, 0.1813, 0.9775], ["Sn", 0.8818, 0.4292, 0.754], ["O", 0.1891, 0.1412, 0.8355], ["O", 0.4991, 0.7379, 0.9413], ["Sn", 0.5698, 0.086, 0.8519], ["Sn", 0.3855, 0.7127, 0.732], ["O", 0.7961, 0.1393, 0.651], ["Sc", 0.8132, 0.0558, 0.7981], ["O", 0.226, 0.3183, 0.7844], ["Sn", 0.9098, 0.6089, 0.596], ["O", 0.1721, 0.3351, 0.6045], ["O", 0.0962, 0.476, 0.7035], ["O", 0.003, 0.6951, 0.858], ["Sc", 0.6669, 0.2804, 0.9298], ["O", 0.0952, 0.6251, 0.4569], ["O", 0.4067, 0.4339, 0.8503], ["O", 0.4268, 0.0795, 0.811], ["O", 0.8251, 0.352, 0.694], ["O", 0.6723, 0.1778, 0.8068], ["Sn", 0.824, 0.1425, 0.5886], ["O", 0.2317, 0.7666, 0.5088], ["O", 0.7846, 0.2932, 0.8771], ["Sn", 0.2238, 0.1114, 0.7094], ["Sn", 0.4258, 0.3947, 0.7232], ["Sc", 0.1722, 0.6975, 0.5654], ["O", 0.4977, 0.2321, 0.9505], ["O", 0.0927, 0.8811, 0.8157], ["O", 0.7198, 0.3906, 0.774], ["O", 0.9758, 0.4212, 0.4952], ["O", 0.7873, 0.6021, 0.6401], ["Sn", 0.6303, 0.6482, 0.5323], ["Sc", 0.3776, 0.8455, 0.9063], ["O", 0.4229, 0.9393, 0.6015], ["Sn", 0.622, 0.7892, 0.8282], ["O", 0.5793, 0.3556, 0.6925], ["Sn", 0.9222, 0.1956, 0.6958], ["O", 0.4106, 0.55, 0.7589], ["O", 0.4384, 0.4101, 0.4719], ["O", 0.2396, 0.302, 0.5059], ["O", 0.04, 0.7694, 0.9333], ["Sc", 0.2406, 0.9928, 0.8088], ["O", 0.7272, 0.8071, 0.7012], ["O", 0.9372, 0.1521, 0.8291], ["O", 0.5178, 0.9378, 0.5107], ["O", 0.8376, 0.9412, 0.863], ["O", 0.5062, 0.668, 0.8531], ["O", 0.6463, 0.9578, 0.8042], ["Sn", 0.116, 0.7009, 0.808], ["O", 0.5845, 0.0714, 0.7162], ["O", 0.5407, 0.9162, 0.8777], ["O", 0.9579, 0.0151, 0.6877], ["O", 0.9566, 0.4161, 0.8169], ["O", 0.9269, 0.2272, 0.5464], ["O", 0.9437, 0.9425, 0.4886], ["O", 0.1133, 0.0681, 0.7575], ["Sn", 0.3955, 0.3649, 0.9173], ["O", 0.7145, 0.5123, 0.8621], ["Sc", 0.8916, 0.1271, 0.8957], ["O", 0.0488, 0.0229, 0.897], ["O", 0.7995, 0.1276, 0.7373], ["Sn", 0.9959, 0.8673, 0.8768], ["O", 0.1607, 0.1182, 0.9735], ["O", 0.7441, 0.7727, 0.5009], ["O", 0.8738, 0.9058, 0.764], ["O", 0.3205, 0.6794, 0.6049], ["O", 0.6763, 0.9468, 0.9945], ["O", 0.2894, 0.7312, 0.7911], ["O", 0.7778, 0.4341, 0.9491], ["Sc", 0.6395, 0.3559, 0.8304], ["O", 0.0338, 0.7203, 0.7527], ["Sn", 0.6132, 0.6083, 0.9072], ["O", 0.9651, 0.7386, 0.5579], ["O", 0.577, 0.5585, 0.6371], ["Sn", 0.0482, 0.9335, 0.6371], ["O", 0.0104, 0.4888, 0.9123], ["O", 0.7277, 0.3498, 0.4882], ["O", 0.7326, 0.689, 0.7955], ["O", 0.2903, 0.2477, 0.8916], ["Sn", 0.8265, 0.7375, 0.7467], ["O", 0.2758, 0.7056, 0.8841], ["O", 0.7287, 0.0222, 0.5541], ["Sc", 0.7332, 0.9907, 0.6869], ["O", 0.3272, 0.9876, 0.7433], ["O", 0.709, 0.7507, 0.8879], ["O", 0.9871, 0.2856, 0.7486], ["O", 0.7384, 0.3161, 0.5928], ["O", 0.2042, 0.9818, 0.667], ["O", 0.5273, 0.2546, 0.8682], ["O", 0.5494, 0.4505, 0.9242], ["Sn", 0.8761, 0.4455, 0.8776], ["Sn", 0.4172, 0.5372, 0.6149], ["Sc", 0.6418, 0.7361, 0.649], ["Sn", 0.0803, 0.6466, 0.6888], ["O", 0.4102, 0.3838, 0.5842], ["O", 0.9563, 0.4467, 0.5791], ["O", 0.2639, 0.4913, 0.9328], ["O", 0.2035, 0.5192, 0.5413], ["Sn", 0.5777, 0.9399, 0.575], ["O", 0.4876, 0.3024, 0.7739], ["O", 0.3388, 0.4782, 0.6717], ["O", 0.9969, 0.804, 0.6803], ["O", 0.1771, 0.5496, 0.8343], ["O", 0.1152, 0.1253, 0.4678], ["O", 0.6609, 0.9251, 0.6351], ["O", 0.0718, 0.618, 0.6251], ["O", 0.9382, 0.991, 0.5912], ["O", 0.1658, 0.8483, 0.6016], ["Sc", 0.6523, 0.2449, 0.7403], ["Sn", 0.1861, 0.3686, 0.6643], ["Sc", 0.2121, 0.0884, 0.9031], ["O", 0.8786, 0.5822, 0.7228], ["Sn", 0.3571, 0.4375, 0.5272], ["Sc", 0.031, 0.913, 0.7382], ["O", 0.6354, 0.7664, 0.5792]]}, "structure_after_r2scan": {"lattice_angstrom": [[11.229, 0.0, 0.0], [0.0, 11.229, 0.0], [0.0, 0.0, 31.214]], "sites_fractional": [["Ge", 0.0109, 0.0172, 0.4477], ["Ge", 0.2169, 0.2313, 0.4538], ["Ge", 0.0097, 0.4979, 0.4486], ["Ge", 0.2056, 0.732, 0.4573], ["Ge", 0.5291, 0.0079, 0.4605], ["Ge", 0.7118, 0.2443, 0.4466], ["Ge", 0.5056, 0.5064, 0.4375], ["Ge", 0.7224, 0.7302, 0.4465], ["Ge", 0.3711, 0.1133, 0.4147], ["Ge", 0.3566, 0.6335, 0.4071], ["Ge", 0.8666, 0.1301, 0.407], ["Ge", 0.8671, 0.6115, 0.4061], ["Si", 0.1279, 0.3723, 0.4034], ["Si", 0.1229, 0.8759, 0.4062], ["Si", 0.6198, 0.3728, 0.3959], ["Si", 0.6225, 0.8807, 0.4055], ["Si", 0.2502, 0.9964, 0.3627], ["Si", 0.2487, 0.4987, 0.3602], ["Si", 0.7495, 0.0003, 0.3609], ["Si", 0.7478, 0.4966, 0.3576], ["Ge", 0.9974, 0.2505, 0.3604], ["Ge", 0.9968, 0.7483, 0.3621], ["Ge", 0.4877, 0.2399, 0.3607], ["Ge", 0.4956, 0.7526, 0.3616], ["Ge", 0.1264, 0.1236, 0.3148], ["Ge", 0.3736, 0.3764, 0.3148], ["Ge", 0.1264, 0.6236, 0.3148], ["Ge", 0.3736, 0.8764, 0.3148], ["Ge", 0.6264, 0.1236, 0.3148], ["Ge", 0.8736, 0.3764, 0.3148], ["Ge", 0.6264, 0.6236, 0.3148], ["Ge", 0.8736, 0.8764, 0.3148], ["Ge", 0.0014, 0.9986, 0.2688], ["Ge", 0.2486, 0.2514, 0.2688], ["Ge", 0.0014, 0.4986, 0.2688], ["Ge", 0.2486, 0.7514, 0.2688], ["Ge", 0.5014, 0.9986, 0.2688], ["Ge", 0.7486, 0.2514, 0.2688], ["Ge", 0.5014, 0.4986, 0.2688], ["Ge", 0.7486, 0.7514, 0.2688], ["Ge", 0.3736, 0.1236, 0.2238], ["Ge", 0.3736, 0.6236, 0.2238], ["Ge", 0.8736, 0.1236, 0.2238], ["Ge", 0.8736, 0.6236, 0.2238], ["Si", 0.1264, 0.3764, 0.2238], ["Si", 0.1264, 0.8764, 0.2238], ["Si", 0.6264, 0.3764, 0.2238], ["Si", 0.6264, 0.8764, 0.2238], ["Si", 0.2486, 0.9986, 0.1799], ["Si", 0.2486, 0.4986, 0.1799], ["Si", 0.7486, 0.9986, 0.1799], ["Si", 0.7486, 0.4986, 0.1799], ["Ge", 0.0014, 0.2514, 0.1799], ["Ge", 0.0014, 0.7514, 0.1799], ["Ge", 0.5014, 0.2514, 0.1799], ["Ge", 0.5014, 0.7514, 0.1799], ["Ge", 0.1264, 0.1236, 0.1349], ["Ge", 0.3736, 0.3764, 0.1349], ["Ge", 0.1264, 0.6236, 0.1349], ["Ge", 0.3736, 0.8764, 0.1349], ["Ge", 0.6264, 0.1236, 0.1349], ["Ge", 0.8736, 0.3764, 0.1349], ["Ge", 0.6264, 0.6236, 0.1349], ["Ge", 0.8736, 0.8764, 0.1349], ["Ge", 0.0103, 0.9898, 0.0897], ["Ge", 0.2484, 0.2495, 0.0874], ["Ge", 0.0047, 0.4945, 0.0859], ["Ge", 0.2572, 0.746, 0.0861], ["Ge", 0.5029, 0.9937, 0.0897], ["Ge", 0.7577, 0.2472, 0.0881], ["Ge", 0.5025, 0.4972, 0.0899], ["Ge", 0.7575, 0.7487, 0.0863], ["Ge", 0.3781, 0.1177, 0.0448], ["Ge", 0.3739, 0.6065, 0.0398], ["Ge", 0.8952, 0.1202, 0.0459], ["Ge", 0.882, 0.619, 0.038], ["Si", 0.1275, 0.3709, 0.0386], ["Si", 0.1377, 0.8773, 0.0415], ["Si", 0.6329, 0.3799, 0.0467], ["Si", 0.6226, 0.8701, 0.044], ["Si", 0.2432, 0.0174, 0.9985], ["Si", 0.2584, 0.4769, 0.9943], ["Si", 0.7748, 0.0524, 0.9916], ["Si", 0.7357, 0.5067, 0.9983], ["Ge", 0.0278, 0.2198, 0.9932], ["Ge", 0.0381, 0.732, 0.995], ["Ge", 0.4877, 0.2708, 0.0066], ["Ge", 0.5299, 0.7167, 0.0025], ["O", 0.3102, 0.2569, 0.6953], ["Sc", 0.8616, 0.8836, 0.5383], ["O", 0.0882, 0.2061, 0.6807], ["O", 0.3019, 0.9616, 0.9552], ["Sc", 0.3146, 0.8342, 0.6392], ["O", 0.1489, 0.615, 0.9845], ["Sc", 0.7109, 0.9293, 0.9092], ["O", 0.4816, 0.8023, 0.7744], ["O", 0.7163, 0.115, 0.8951], ["Sn", 0.8228, 0.3808, 0.5372], ["O", 0.9654, 0.2263, 0.942], ["Sn", 0.0717, 0.2104, 0.7975], ["O", 0.6223, 0.1325, 0.4705], ["O", 0.4666, 0.5721, 0.5445], ["O", 0.7601, 0.5504, 0.5485], ["O", 0.606, 0.6178, 0.4657], ["Sc", 0.6984, 0.4221, 0.6456], ["O", 0.292, 0.9456, 0.8707], ["O", 0.6577, 0.6255, 0.9812], ["Sn", 0.3339, 0.6043, 0.8444], ["O", 0.8365, 0.9857, 0.9511], ["Sn", 0.1353, 0.6002, 0.9177], ["O", 0.3633, 0.3657, 0.9906], ["O", 0.4583, 0.7628, 0.6787], ["O", 0.2252, 0.7251, 0.6972], ["Sc", 0.3493, 0.2695, 0.8212], ["Sc", 0.0897, 0.3601, 0.55], ["Sn", 0.4929, 0.9819, 0.766], ["O", 0.7183, 0.179, 0.9806], ["Sn", 0.8902, 0.4347, 0.7461], ["O", 0.1853, 0.1257, 0.8378], ["O", 0.5108, 0.7591, 0.9474], ["Sn", 0.5676, 0.1052, 0.8567], ["Sn", 0.3743, 0.6988, 0.732], ["O", 0.7839, 0.1387, 0.65], ["Sc", 0.8057, 0.0448, 0.7982], ["O", 0.2155, 0.3026, 0.7834], ["Sn", 0.9006, 0.6067, 0.5954], ["O", 0.1519, 0.3186, 0.6051], ["O", 0.0881, 0.4674, 0.7055], ["O", 0.947, 0.6875, 0.854], ["Sc", 0.6919, 0.2835, 0.9298], ["O", 0.0901, 0.6254, 0.4651], ["O", 0.3803, 0.4357, 0.8531], ["O", 0.4277, 0.0862, 0.8157], ["O", 0.8373, 0.356, 0.6876], ["O", 0.6706, 0.1761, 0.8082], ["Sn", 0.8108, 0.1419, 0.5872], ["O", 0.234, 0.7652, 0.5103], ["O", 0.8111, 0.3311, 0.8724], ["Sn", 0.224, 0.1062, 0.7106], ["Sn", 0.429, 0.3904, 0.7162], ["Sc", 0.1669, 0.6952, 0.5646], ["O", 0.5173, 0.251, 0.9508], ["O", 0.1002, 0.8467, 0.8242], ["O", 0.7328, 0.3837, 0.7712], ["O", 0.9711, 0.42, 0.4956], ["O", 0.773, 0.6033, 0.6377], ["Sn", 0.6215, 0.6468, 0.5315], ["Sc", 0.387, 0.8543, 0.9116], ["O", 0.4109, 0.9394, 0.6037], ["Sn", 0.6223, 0.7668, 0.8213], ["O", 0.5856, 0.3422, 0.6906], ["Sn", 0.9114, 0.1905, 0.6949], ["O", 0.4397, 0.5426, 0.7477], ["O", 0.4408, 0.4056, 0.4738], ["O", 0.2325, 0.3001, 0.5056], ["O", 0.0369, 0.7589, 0.9352], ["Sc", 0.2347, 0.9728, 0.8126], ["O", 0.7145, 0.8109, 0.7009], ["O", 0.9336, 0.1438, 0.8287], ["O", 0.5079, 0.9376, 0.5104], ["O", 0.844, 0.9457, 0.8635], ["O", 0.4921, 0.6878, 0.8581], ["O", 0.6384, 0.9484, 0.8101], ["Sn", 0.0775, 0.6594, 0.8084], ["O", 0.5733, 0.0653, 0.7198], ["O", 0.5339, 0.9631, 0.8944], ["O", 0.9451, 0.0106, 0.6863], ["O", 0.9616, 0.4853, 0.8059], ["O", 0.9173, 0.2254, 0.5464], ["O", 0.9419, 0.942, 0.4898], ["O", 0.1043, 0.0598, 0.7593], ["Sn", 0.4027, 0.3638, 0.9162], ["O", 0.7017, 0.5302, 0.8649], ["Sc", 0.9048, 0.122, 0.8944], ["O", 0.051, 0.0101, 0.9011], ["O", 0.789, 0.122, 0.7368], ["Sn", 0.9933, 0.854, 0.8777], ["O", 0.1568, 0.1217, 0.9779], ["O", 0.7377, 0.7715, 0.502], ["O", 0.8771, 0.9031, 0.7642], ["O", 0.3126, 0.6781, 0.6052], ["O", 0.6702, 0.9554, 0.0049], ["O", 0.264, 0.6782, 0.7904], ["O", 0.764, 0.4312, 0.9565], ["Sc", 0.6758, 0.36, 0.8316], ["O", 0.0256, 0.721, 0.7513], ["Sn", 0.6034, 0.6254, 0.9096], ["O", 0.9558, 0.7424, 0.5607], ["O", 0.5627, 0.5519, 0.6396], ["Sn", 0.0355, 0.9292, 0.6351], ["O", 0.9863, 0.5059, 0.9175], ["O", 0.721, 0.3503, 0.4878], ["O", 0.736, 0.6732, 0.7883], ["O", 0.3144, 0.229, 0.8917], ["Sn", 0.8283, 0.7393, 0.7409], ["O", 0.284, 0.6992, 0.8995], ["O", 0.716, 0.0182, 0.5552], ["Sc", 0.7158, 0.9914, 0.6851], ["O", 0.3194, 0.9874, 0.7491], ["O", 0.6983, 0.7623, 0.8847], ["O", 0.9699, 0.2761, 0.7512], ["O", 0.729, 0.3147, 0.5911], ["O", 0.1832, 0.9653, 0.6747], ["O", 0.5503, 0.2818, 0.8714], ["O", 0.518, 0.4884, 0.9312], ["Sn", 0.8831, 0.5029, 0.8673], ["Sn", 0.4085, 0.5335, 0.6119], ["Sc", 0.626, 0.7343, 0.6486], ["Sn", 0.0677, 0.6387, 0.6881], ["O", 0.398, 0.3763, 0.5838], ["O", 0.9471, 0.4445, 0.5789], ["O", 0.251, 0.4693, 0.9399], ["O", 0.1994, 0.5141, 0.5445], ["Sn", 0.5615, 0.937, 0.5739], ["O", 0.4758, 0.2962, 0.7698], ["O", 0.3263, 0.471, 0.6677], ["O", 0.9834, 0.7985, 0.6779], ["O", 0.1585, 0.5558, 0.8533], ["O", 0.1075, 0.1263, 0.4702], ["O", 0.6452, 0.9219, 0.634], ["O", 0.0624, 0.6095, 0.6251], ["O", 0.9268, 0.9923, 0.5907], ["O", 0.1582, 0.8462, 0.6025], ["Sc", 0.6423, 0.239, 0.7429], ["Sn", 0.1767, 0.3616, 0.6637], ["Sc", 0.2157, 0.0804, 0.9037], ["O", 0.8815, 0.5871, 0.7137], ["Sn", 0.3497, 0.4308, 0.5264], ["Sc", 0.0312, 0.9069, 0.7318], ["O", 0.6125, 0.7621, 0.5791]]}, "definitions": "The barrier for holes is the channel's valence edge less the insulator's, and that for electrons is the insulator's conduction edge less the channel's. By our own rule, the glass's valence edge passes over one filled level for every 20 anions, which in oxides usually puts it 0.2 to 0.7 eV under the highest, and with nitrogen can put it further. Its conduction edge passes over up to as many empty levels that are spread over fewer than ten atoms.", "notes_on_the_results": {"why_null": "Most of this design's stacks have no gap, so charge can cross their interfaces and pin the line-up. The mean barriers are left null, as are those of each stack with no gap."}, "run_times": ["r²SCAN and HSE06 on the channel's crystal in our DFT code (8 atoms): 227 s on 16 vCPUs (AMD EPYC).", "melt, quench and vibrations of the glass with PET-MAD, 6 runs (112 atoms): 2,767 to 2,899 s each on 4 vCPUs (AMD EPYC).", "r²SCAN relaxation of the glass in our DFT code, 6 runs (112 atoms): 122 to 1,559 s each on 16 vCPUs (AMD EPYC, Intel Xeon).", "levels of the glass in our DFT code, once with HSE06 and twice with dielectric-dependent PBE0, 6 runs (112 atoms): 342 to 696 s each on 16 vCPUs (AMD EPYC, Intel Xeon).", "melt and quench of the insulator on the channel with PET-MAD, 10 runs (230 atoms): 563 to 1,586 s each on 16 vCPUs (AMD EPYC, Intel Xeon).", "r²SCAN relaxation of the stack in our DFT code, 10 runs (230 atoms): 217 to 622 s each on 16 vCPUs (AMD EPYC)."]}